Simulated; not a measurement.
{"formula": "Be4(P2S6)3", "space_group": "C2/m", "property": "refractive index and optical absorption", "method": {"name": "r²SCAN+rVV10 by independent particles, moved to HSE06's gap, without excitons, local fields, phonons or spin–orbit coupling", "program": "dft", "known_error": "In our tests on 54 crystals with direct gaps over 1.2 eV, it missed the refractive index measured below the gap by 3% on average, while Abbe numbers were about a quarter too high, and absorption near the edge was often only half the measured."}, "notes": ["Local fields would lower the index and the absorption most for light polarised perpendicular to its layers. In our tests on four layered semiconductors, that index less the one within the layers was 0.2 to 0.6 too high, so a large birefringence may be half the real one, and a small one many times too small or of the wrong sign.", "The onsets share the error of HSE06's gap. In our tests on 150 semiconductors to which it gave 1 to 4 eV, HSE06 missed the measured gap by 0.3 eV on average, and was up to about 1 eV too narrow in ionic ones.", "Coordinates of k are in the reciprocal axes of the conventional cell.", "The remaining notes are on the crystal's structure and ground state.", "The gap in r²SCAN+rVV10 is typically 20 to 30% too narrow, by our tests."], "values": {"refractive_index_at_long_wavelengths": 2.31, "electronic_permittivity": 5.36, "refractive_index_at_589_nm": 2.42, "refractive_index_at_589_nm_by_polarisation": {"at 33° from c": 2.28, "at 26° from a": 2.46, "along b": 2.5}, "birefringence_at_long_wavelengths": 0.182, "birefringence_at_589_nm": 0.219, "abbe_number": 16, "onset_of_direct_absorption_at_1_per_μm_eV": 3.13, "onset_above_band_gap_eV": 0.37, "onset_of_direct_absorption_at_10_per_μm_eV": 3.8, "direct_absorption_at_589_nm_per_μm": 0, "efficiency_of_an_ideal_solar_cell_0.5_μm_thick_by_direct_absorption_percent": 3.5}, "structure": {"cell": {"a": 17.899, "b": 10.143, "c": 6.408, "beta": 97.63}, "sites": [["Be", "8j", 0.1228, 0.1699, 0.1794], ["P", "4i", 0.0253, 0, 0.8545], ["P", "4i", 0.2704, 0, 0.1202], ["P", "4i", 0.3702, 0, 0.8018], ["S", "4i", 0.0779, 0, 0.3385], ["S", "4i", 0.2511, 0, 0.7847], ["S", "4i", 0.3887, 0, 0.1373], ["S", "8j", 0.0835, 0.1686, 0.8503], ["S", "8j", 0.0865, 0.3423, 0.3274], ["S", "8j", 0.2398, 0.1672, 0.2519]], "relaxed_in": "r²SCAN+rVV10", "starting_structure": "a guess, made by putting other elements into another crystal's structure, and relaxing or resizing it with learned potentials"}, "ground_state": {"method": "r²SCAN+rVV10", "program": "dft", "energy_above_hull_meV_per_atom": 7, "magnetic_order": "none"}, "notes_on_the_results": {"notes": ["Every transition is moved up by 0.78 eV, which makes the least direct gap 2.79 eV, as in HSE06. The band gap in HSE06 is 2.75 eV, and without phonons nothing is absorbed between the two.", "The transition across r²SCAN+rVV10's least direct gap, at the zone-boundary point k = (0, 0, 0.5), is forbidden or nearly so: its Kane energy 2|p|²/m is under 0.01 eV. The first transition at that point whose mean Kane energy is 1 eV or more lies 1.42 eV higher.", "Direct absorption that is under 1 per μm, but can still matter in a thick piece, begins at the least direct gap of 2.79 eV.", "Some polarisation reaches 1 per μm at 3.05 eV, and at 3.33 eV all of them do, a spread of 0.28 eV. The first polarisation lies along b and the last perpendicular to the ab plane, 90° apart.", "Up to 10 eV, the mean ε₂, smoothed by 0.1 eV, has peaks of 7.3 at 6.8 eV and 8.2 at 8.8 eV.", "Sunlight (AM1.5G) offers 3.5 mA/cm² above the band gap of 2.75 eV, of which a film 500 nm thick on a mirror, with no reflection at its front, absorbs 1.6. With only the radiative loss of a perfect absorber with that gap, a film's efficiency would be 3.5%."]}, "run_times": {"this_property": ["HSE06 single point with band energies (28 atoms, 30 k-points, bands at 4 k-points): 36 s on 32 vCPUs (Intel Xeon).", "r²SCAN+rVV10 single point with independent-particle optics (28 atoms, 32 k-points, 183 bands, k·p interpolation between the k-points): 35 s on 16 vCPUs (Intel Xeon).", "r²SCAN+rVV10 single point with independent-particle optics (28 atoms, 32 k-points, 1 k-point for the optics, 45 empty bands): 23 s on 16 vCPUs (Intel Xeon).", "Together these used 35 vCPU-minutes."]}}